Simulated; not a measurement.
{"formula": "HgSb2", "space_group": "Cmcm", "property": "electric field gradients and quadrupole couplings", "method": {"name": "r²SCAN+rVV10", "program": "dft", "known_error": "These runs use's own PAW data, which differ from the ground state's."}, "notes": ["The gradients are for atoms at rest. Vzz is the tensor's principal value of largest size. A coupling is the size of eQVzz/h, for the isotope's tabulated quadrupole moment Q (Stone, IAEA, INDC(NDS)-0833, 2021). A site's number counts its element's sites in the structure's order.", "Spin–orbit coupling is left out, which can move the gradients at and beside Hg and Sb. In our tests it moved some heavy elements' by next to nothing, and Bi's in Bi₂Se₃ by over half.", "We haven't compared a gradient at Hg with measurement, so the known error doesn't cover it."], "caution": "Some of these results are doubtful; see the notes after them.", "structure": {"cell": {"a": 4.237, "b": 13.432, "c": 6.02}, "sites": [["Hg", "4c", 0, 0.1624, 0.25], ["Sb", "4c", 0, 0.4874, 0.25], ["Sb", "4c", 0, 0.8392, 0.25]], "relaxed_in": "r²SCAN+rVV10", "starting_structure": "a calculated one from the Alexandria database"}, "values": {"sites": {"Hg": {"Vzz_1e21_V_per_m2": -21.9, "asymmetry": 0.16, "Vzz_axis": "along c (towards a neighbouring Sb)", "isotope": "201Hg", "quadrupole_coupling_size_MHz": 205, "highest_NQR_line_MHz": 103}, "Sb1": {"Vzz_1e21_V_per_m2": 2.24, "asymmetry": 0.91, "isotope": "121Sb", "quadrupole_coupling_size_MHz": 29.4, "highest_NQR_line_MHz": 7.88}, "Sb2": {"Vzz_1e21_V_per_m2": -6.42, "asymmetry": 0.97, "isotope": "121Sb", "quadrupole_coupling_size_MHz": 84.3, "highest_NQR_line_MHz": 22.4}}}, "ground_state": {"method": "r²SCAN+rVV10", "program": "dft", "energy_above_hull_meV_per_atom": 56, "magnetic_order": "none"}, "notes_on_the_results": {"notes": ["At Sb1 and Sb2, a coarser mesh of k-points may change the gradient by up to a quarter, or by 0.04 × 10²¹ V/m² where it is small.", "Where the asymmetry is near 1, Vzz's sign and axis say little.", "The remaining notes are on the crystal's structure and ground state.", "Another structure of this formula, one from Alexandria in space group P-3m1, lies 14 meV per atom below the crystal."]}, "run_times": {"this_property": ["r²SCAN+rVV10 single point with electric field gradients (6 atoms, 2,240 k-points): 78 s on 4 vCPUs (Intel Xeon).", "r²SCAN+rVV10 single point with electric field gradients on a coarser k-mesh as a check (6 atoms, 1,050 k-points): 54 s on 4 vCPUs (Intel Xeon).", "Together these used 8.8 vCPU-minutes."]}}